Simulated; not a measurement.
{"formula": "ReBr3", "space_group": "R-3m", "property": "infrared spectrum", "method": {"name": "r²SCAN+rVV10, from the harmonic vibrations at Γ and the Born charges, with the response to a field in r²SCAN", "program": "dft", "known_error": "In our tests of r²SCAN on 200 measured infrared and Raman lines of 41 crystals, half of the frequencies were within 1.6% and nine in ten within 7%, soft ones worst, but no intensity was compared with a measurement."}, "notes": ["By symmetry, the optical modes are 8A1g + 12Eg, seen in Raman spectra alone; 7A2u + 11Eu, seen in infrared spectra alone; and 4A1u + 4A2g, seen in neither.", "Only a few kinds of bond are examined in naming a mode's motion, so it may also stretch others.", "The lines are at their harmonic, transverse frequencies. Stability away from Γ wasn't calculated. Intensities are areas, averaged over directions and for a mole of the formula as it's written. A relative one has the largest as 100, and is null where symmetry forbids the line. Brackets give the direction of the field that is absorbed. Only the main shares of the kinetic energy are given.", "The values leave out spin–orbit coupling."], "caution": "Some of these results are doubtful; see the notes after them.", "values": {"infrared_active_lines": 18, "strongest_line_cm-1": 242, "its_intensity_km_per_mol": 52.3, "total_intensity_km_per_mol": 166, "highest_polar_longitudinal_frequency_cm-1": 279, "lines": [{"frequency_cm-1": 22, "symmetry": "A1u", "relative_intensity": null, "raman_active": false, "kinetic_energy": "Br 82%, Re 18%"}, {"frequency_cm-1": 44, "symmetry": "Eu (⊥ c)", "relative_intensity": 0, "raman_active": false, "kinetic_energy": "Br 85%, Re 15%"}, {"frequency_cm-1": 47, "symmetry": "Eg", "relative_intensity": null, "raman_active": true, "kinetic_energy": "Br 89%"}, {"frequency_cm-1": 59, "symmetry": "Eg", "relative_intensity": null, "raman_active": true, "kinetic_energy": "Br 58%, Re 42%"}, {"frequency_cm-1": 64, "symmetry": "A1g", "relative_intensity": null, "raman_active": true, "kinetic_energy": "Br 60%, Re 40%"}, {"frequency_cm-1": 64, "symmetry": "A2g", "relative_intensity": null, "raman_active": false, "kinetic_energy": "Br 83%, Re 17%"}, {"frequency_cm-1": 82, "symmetry": "A2g", "relative_intensity": null, "raman_active": false, "kinetic_energy": "Br 99%"}, {"frequency_cm-1": 90, "symmetry": "A1u", "relative_intensity": null, "raman_active": false, "kinetic_energy": "Br 100%"}, {"frequency_cm-1": 90, "symmetry": "Eu (⊥ c)", "relative_intensity": 1, "raman_active": false, "kinetic_energy": "Br 90%"}, {"frequency_cm-1": 91, "symmetry": "Eg", "relative_intensity": null, "raman_active": true, "kinetic_energy": "Br 98%"}, {"frequency_cm-1": 99, "symmetry": "Eg", "relative_intensity": null, "raman_active": true, "kinetic_energy": "Br 85%"}, {"frequency_cm-1": 103, "symmetry": "Eu (⊥ c)", "relative_intensity": 4, "raman_active": false, "kinetic_energy": "Br 93%"}, {"frequency_cm-1": 105, "symmetry": "A2g", "relative_intensity": null, "raman_active": false, "kinetic_energy": "Br 89%"}, {"frequency_cm-1": 110, "symmetry": "Eu (⊥ c)", "relative_intensity": 1, "raman_active": false, "kinetic_energy": "Br 96%"}, {"frequency_cm-1": 111, "symmetry": "A1g", "relative_intensity": null, "raman_active": true, "kinetic_energy": "Br 100%"}, {"frequency_cm-1": 116, "symmetry": "A2u (∥ c)", "relative_intensity": 0, "raman_active": false, "kinetic_energy": "Br 94%"}, {"frequency_cm-1": 117, "symmetry": "A2u (∥ c)", "relative_intensity": 2, "raman_active": false, "kinetic_energy": "Br 97%"}, {"frequency_cm-1": 119, "symmetry": "Eg", "relative_intensity": null, "raman_active": true, "kinetic_energy": "Br 97%"}, {"frequency_cm-1": 122, "symmetry": "A1g", "relative_intensity": null, "raman_active": true, "kinetic_energy": "Br 76%, Re 24%"}, {"frequency_cm-1": 123, "symmetry": "A1u", "relative_intensity": null, "raman_active": false, "kinetic_energy": "Br 88%"}, {"frequency_cm-1": 125, "symmetry": "Eu (⊥ c)", "relative_intensity": 2, "raman_active": false, "kinetic_energy": "Br 85%"}, {"frequency_cm-1": 132, "symmetry": "Eu (⊥ c)", "relative_intensity": 12, "raman_active": false, "kinetic_energy": "Br 87%"}, {"frequency_cm-1": 132, "symmetry": "Eg", "relative_intensity": null, "raman_active": true, "kinetic_energy": "Br 58%, Re 42%"}, {"frequency_cm-1": 141, "symmetry": "Eg", "relative_intensity": null, "raman_active": true, "kinetic_energy": "Br 86%", "motion": "stretches Re–Br"}, {"frequency_cm-1": 146, "symmetry": "Eu (⊥ c)", "relative_intensity": 8, "raman_active": false, "kinetic_energy": "Br 84%, Re 16%"}, {"frequency_cm-1": 148, "symmetry": "A2u (∥ c)", "relative_intensity": 3, "raman_active": false, "kinetic_energy": "Br 99%", "motion": "stretches Re–Br"}, {"frequency_cm-1": 152, "symmetry": "Eg", "relative_intensity": null, "raman_active": true, "kinetic_energy": "Br 94%"}, {"frequency_cm-1": 170, "symmetry": "A1g", "relative_intensity": null, "raman_active": true, "kinetic_energy": "Br 100%", "motion": "stretches Re–Br"}, {"frequency_cm-1": 180, "symmetry": "Eg", "relative_intensity": null, "raman_active": true, "kinetic_energy": "Br 64%, Re 36%"}, {"frequency_cm-1": 181, "symmetry": "A1u", "relative_intensity": null, "raman_active": false, "kinetic_energy": "Re 70%, Br 30%", "motion": "stretches Re–Br"}, {"frequency_cm-1": 183, "symmetry": "A2g", "relative_intensity": null, "raman_active": false, "kinetic_energy": "Re 71%, Br 29%", "motion": "stretches Re–Br"}, {"frequency_cm-1": 185, "symmetry": "Eu (⊥ c)", "relative_intensity": 22, "raman_active": false, "kinetic_energy": "Br 54%, Re 46%"}, {"frequency_cm-1": 200, "symmetry": "A1g", "relative_intensity": null, "raman_active": true, "kinetic_energy": "Br 98%", "motion": "stretches Re–Br"}, {"frequency_cm-1": 202, "symmetry": "A2u (∥ c)", "relative_intensity": 23, "raman_active": false, "kinetic_energy": "Br 90%", "motion": "stretches Re–Br"}, {"frequency_cm-1": 210, "symmetry": "Eu (⊥ c)", "relative_intensity": 98, "raman_active": false, "kinetic_energy": "Br 77%, Re 23%", "motion": "stretches Re–Br"}, {"frequency_cm-1": 214, "symmetry": "Eg", "relative_intensity": null, "raman_active": true, "kinetic_energy": "Br 75%, Re 25%", "motion": "stretches Re–Br"}, {"frequency_cm-1": 218, "symmetry": "A2u (∥ c)", "relative_intensity": 6, "raman_active": false, "kinetic_energy": "Br 97%", "motion": "stretches Re–Br"}, {"frequency_cm-1": 220, "symmetry": "A1g", "relative_intensity": null, "raman_active": true, "kinetic_energy": "Br 98%", "motion": "stretches Re–Br"}, {"frequency_cm-1": 242, "symmetry": "A2u (∥ c)", "relative_intensity": 100, "raman_active": false, "kinetic_energy": "Br 56%, Re 44%", "motion": "stretches Re–Br"}, {"frequency_cm-1": 253, "symmetry": "Eg", "relative_intensity": null, "raman_active": true, "kinetic_energy": "Br 55%, Re 45%", "motion": "stretches Re–Br"}, {"frequency_cm-1": 253, "symmetry": "A1g", "relative_intensity": null, "raman_active": true, "kinetic_energy": "Br 63%, Re 37%", "motion": "stretches Re–Br"}, {"frequency_cm-1": 257, "symmetry": "Eu (⊥ c)", "relative_intensity": 14, "raman_active": false, "kinetic_energy": "Br 53%, Re 47%", "motion": "stretches Re–Br"}, {"frequency_cm-1": 261, "symmetry": "Eg", "relative_intensity": null, "raman_active": true, "kinetic_energy": "Re 59%, Br 41%", "motion": "stretches Re–Br"}, {"frequency_cm-1": 264, "symmetry": "Eu (⊥ c)", "relative_intensity": 6, "raman_active": false, "kinetic_energy": "Re 62%, Br 38%", "motion": "stretches Re–Br"}, {"frequency_cm-1": 269, "symmetry": "A1g", "relative_intensity": null, "raman_active": true, "kinetic_energy": "Re 95%"}, {"frequency_cm-1": 277, "symmetry": "A2u (∥ c)", "relative_intensity": 13, "raman_active": false, "kinetic_energy": "Re 88%", "motion": "stretches Re–Br"}]}, "structure": {"cell": {"a": 10.658, "c": 21.831}, "sites": [["Re", "18h", 0.076, 0.924, 0.2756], ["Br", "18h", 0.1068, 0.8932, 0.1682], ["Br", "18h", 0.1062, 0.8938, 0.3885], ["Br", "18h", 0.1594, 0.8406, 0.7221]], "relaxed_in": "r²SCAN+rVV10", "starting_structure": "a calculated one from the Materials Cloud three-dimensional crystals database, as copied in the data set Massive Atomic Diversity"}, "ground_state": {"method": "r²SCAN+rVV10", "program": "dft", "energy_above_hull_meV_per_atom": 0, "magnetic_order": "none"}, "notes_on_the_results": {"notes": ["The second strongest line, at 210 cm⁻¹, is 98% as strong as the strongest, so a small error could make them change places.", "The Born charges, as means over directions and each element's atoms, are 1.67 for Re and −0.56 for Br. A line's dipole needn't follow from the mean Born charges, since their principal values run from 0.55 to 2.46 for Re and from −2.04 to 0.25 for Br.", "The remaining notes are on the crystal's structure and ground state.", "At its size, the gap in r²SCAN+rVV10 is typically 20 to 40% too narrow, by our tests, and can be under half the real one."]}, "run_times": {"this_property": ["r²SCAN+rVV10 finite-difference Γ-point phonons with their ground state (24 atoms, 50 k-points): 3.2 min on 16 vCPUs (Intel Xeon).", "r²SCAN DFPT permittivity and Born charges with their ground state (24 atoms, 50 k-points, further k-points of its own for the field's response): 4 s on one H100 GPU.", "Together these used 51 vCPU-minutes and 4 s of an H100."]}}